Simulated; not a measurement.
{"formula": "Hg3Se2Br2", "space_group": "C2/m", "property": "relaxed structure and ground state", "method": {"name": "PBE0", "program": "dft", "in_general": "The crystal is relaxed with density functional theory in a plane-wave PAW code, using PBE0, a hybrid functional with a quarter of exact exchange, with spin. DFT starts from a learned potential's guess (PET-MAD or PET-OMat) where that lies near the starting structure, and from the starting structure too where the guess goes far. A few collinear magnetic orders are tried wherever a moment survives, and the relaxation keeps the starting symmetry unless such an order lowers it. All this is at 0 K, for perfectly ordered crystals, without zero-point energy, spin–orbit coupling, a Hubbard U or long-range dispersion forces. Here r²SCAN relaxes each crystal first and searches its magnetic orders. PBE0 then relaxes it again on a coarser k-mesh, and its energy is corrected to the usual mesh by the change that r²SCAN shows between the two. In HSE06, where we tested it, that leaves an error of about 2 meV per atom in an insulator, and up to 20 in a metal. Where both functionals give a crystal no moments and a gap of over 0.15 eV, and r²SCAN shows that the coarser mesh displaces its structure, that is corrected in the same way.", "caveats": ["Here k is in the reciprocal axes of the conventional cell. PBE0 is meant for wide gaps. In our tests, those that it put under 5 eV were 0.5 eV too wide on average, though ZnO's and AgCl's were a little too narrow."]}, "structure": {"cell": {"a": 18.089, "b": 9.794, "c": 9.967, "beta": 90.8}, "sites": [["Hg", "4e", 0.25, 0.25, 0], ["Hg", "4g", 0, 0.2549, 0], ["Hg", "4i", 0.2449, 0, 0.2768], ["Hg", "4i", 0.4868, 0, 0.7158], ["Hg", "8j", 0.1219, 0.207, 0.7102], ["Se", "8j", 0.0155, 0.2441, 0.2505], ["Se", "8j", 0.2396, 0.2544, 0.2517], ["Br", "4i", 0.1261, 0, 0.5139], ["Br", "4i", 0.1274, 0, 0.9637], ["Br", "4i", 0.3826, 0, 0.4715], ["Br", "4i", 0.3754, 0, 0.0174]], "relaxed_in": "PBE0", "starting_structure": "a measured one from the Crystallography Open Database", "before_relaxation": {"space_group": "C2/m", "cell": {"a": 17.529, "b": 9.408, "c": 9.775, "beta": 90.49}, "sites": [["Hg", "4e", 0.25, 0.25, 0], ["Hg", "4g", 0, 0.2354, 0], ["Hg", "4i", 0.227, 0, 0.2855], ["Hg", "4i", 0.4751, 0, 0.7295], ["Hg", "8j", 0.124, 0.2236, 0.7012], ["Se", "8j", 0.0182, 0.2355, 0.2549], ["Se", "8j", 0.2347, 0.264, 0.254], ["Br", "4i", 0.1176, 0, 0.51], ["Br", "4i", 0.1259, 0, 0.9776], ["Br", "4i", 0.3757, 0, 0.4783], ["Br", "4i", 0.3769, 0, 0.025]]}}, "values": {"volume_Å3_per_atom": 31.53, "density_g_per_cm3": 6.92, "formation_energy_eV_per_atom": -0.489, "band_gap_eV": 3.19, "least_direct_gap_eV": 3.35, "magnetic_order": "none"}, "measured": ["Measured at an unlisted temperature: a = 17.529 Å, b = 9.408 Å, c = 9.775 Å and β = 90.49° (Journal of Alloys and Compounds 365, 121, 2004; COD 1532891). The relaxed volume is 9.5% larger. In the measured cell, the relaxed fractional coordinates put the farthest atom 0.33 Å from its measured place. One Hg atom's nearest Br in the measured crystal lies at 2.93 Å, and in the relaxed one those two lie 3.22 Å apart. Either the calculation or the measurement may be at fault, since published coordinates are often much less sure than the cell."], "notes_on_the_results": {"notes": ["Relaxed Hg₃Se₂Br₂: space group C2/m, 28 atoms in the primitive cell, 31.53 Å³ per atom, 6.92 g/cm³", "Neighbours: Hg1 and Hg2 have 2 Se at 2.51 to 2.52 Å (175 to 180° apart) and 4 Br at 3.30 to 3.42 Å. Hg3 has 2 Se at 2.51 Å (168° apart), 4 Br at 3.13 to 3.75 Å and 4 Hg (2 at 3.69 and 2 at 3.75 Å). Hg4 has 2 Se at 2.53 Å (165° apart) and 4 Br (2 at 3.03 to 3.06 and 2 at 3.62 to 3.64 Å). Hg5 has 2 Se at 2.55 and 2.56 Å (156° apart), 4 Br (1 at 2.82, 2 at 3.24 to 3.39 and 1 at 3.95 Å) and 4 Hg at 3.69 to 3.77 Å. Se1 and Se2 have 3 Hg at 2.51 to 2.56 Å. Br1 has 3 Hg (2 at 2.82 and 1 at 3.22 Å, the nearest two 92° apart). Br2 has 7 Hg at 3.24 to 3.75 Å. Br3 has 5 Hg at 3.03 to 3.39 Å. Br4 has 9 Hg at 3.30 to 3.95 Å.", "Formation energy: −0.489 eV per atom, from bcc Hg (space group Im-3m; PBE0 puts this form 18 meV per atom lower than α-Hg), trigonal Se (space group P3_121) and solid Br₂ (space group Cmce).", "Magnetism: no moments.", "r²SCAN had relaxed the crystal to 30.21 Å³ per atom.", "Band gap (PBE0): 3.19 eV, indirect, from the zone-boundary point k = (1, 0, 0) to Γ. The least direct gap is 3.35 eV, at Γ. On this structure r²SCAN's gap is 1.96 eV, and its least direct gap is 2.09 eV. Here k is in the reciprocal axes of the conventional cell. PBE0 is meant for wide gaps. In our tests, those that it put under 5 eV were 0.5 eV too wide on average, though ZnO's and AgCl's were a little too narrow."]}, "run_times": {"this_calculation": ["r²SCAN single point, 2 runs (28 atoms): 15 s (50 k-points) and 27 s (18 k-points, spin-polarised) on 16 vCPUs (AMD EPYC).", "r²SCAN single point (28 atoms, 9 k-points): 17 s on 4 vCPUs (AMD EPYC).", "r²SCAN relaxation, 2 runs (28 atoms): 28 s (50 k-points, 2 steps) and 47 s (18 k-points, 8 steps) on 16 vCPUs (AMD EPYC).", "PBE0 relaxation (28 atoms, 9 k-points, 11 steps): 3.2 min on 32 vCPUs (AMD EPYC).", "r²SCAN single point with band energies, 2 runs (28 atoms, 18 k-points): 13 s (bands at 10 k-points) and 28 s (bands at 51 k-points) on 16 vCPUs (AMD EPYC).", "PBE0 single point with band energies (28 atoms, 15 k-points, bands at 3 k-points): 77 s on 32 vCPUs (AMD EPYC).", "Together these used 3.1 vCPU-hours."]}}